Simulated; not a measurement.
{"formula": "HfNbO4", "space_group": "I4_1md", "property": "electronic permittivity and Born charges", "method": {"name": "HSE06 perturbation theory, with the ions held, on the structure from r²SCAN, in its magnetic order and averaged over that order's domains", "program": "dft", "known_error": "In our tests of HSE06 on 15 magnetic insulators, beside four in which it gave no value or didn't finish, the electronic permittivity was typically 6% from the measured one, and no crystal's mean error was much over 10%, except in two compounds of Eu, whose values were 20 and 51% too high, but no tested crystal had a moment on a 4d or 5d metal."}, "notes": ["The indices and the reflectance, at normal incidence, hold well below the gap and above the vibrations, and the polarisability is by Clausius and Mossotti's relation. A single permittivity is a mean over directions, and the single index and the reflectance follow from the mean electronic permittivity. The principal indices are listed lowest first, and the birefringence is their spread.", "Tensors have x along a and y in the plane of a and b, and a Born tensor is that of the atom at its site's listed position, with a row for each direction of the field. An element's sites are numbered in the structure's order.", "The structure's stability wasn't tested in HSE06.", "The values leave out spin–orbit coupling.", "The remaining notes are on the crystal's structure and ground state.", "r²SCAN can choose the wrong magnetic order, or give one to a crystal that really has none."], "caution": "Some of these results are doubtful; see the notes after them.", "values": {"electronic_permittivity": 4.84, "refractive_index": 2.2, "principal_refractive_indices": [2.17, 2.17, 2.261], "birefringence": 0.092, "reflectance_below_the_gap": 0.141, "electronic_polarisability_Å3_per_formula_unit": 9.9, "electronic_permittivity_tensor": [[4.71, 0, 0], [0, 4.71, 0], [0, 0, 5.11]], "born_charges_e": [{"site": "Hf", "mean": 5.85, "tensor": [[4.8, 0, 0], [0, 6.16, 0], [0, 0, 6.6]]}, {"site": "Nb", "mean": 5.5, "tensor": [[4.43, 0, 0], [0, 7.18, 0], [0, 0, 4.89]]}, {"site": "O1", "mean": -2.93, "tensor": [[-1.3, 0, 0], [0, -4.75, -0.03], [0, -0.26, -2.75]]}, {"site": "O2", "mean": -2.74, "tensor": [[-1.33, 0, 0], [0, -3.9, 0.16], [0, 0.26, -3.0]]}]}, "structure": {"cell": {"a": 6.786, "c": 6.414}, "sites": [["Hf", "4a", 0, 0, 0], ["Nb", "4a", 0, 0, 0.5034], ["O", "8b", 0, 0.2944, 0.4991], ["O", "8b", 0, 0.3047, 0.0039]], "relaxed_in": "r²SCAN", "starting_structure": "a calculated one from the Alexandria database"}, "ground_state": {"method": "r²SCAN", "program": "dft", "energy_above_hull_meV_per_atom": 87, "magnetic_order": "antiferromagnetic"}, "notes_on_the_results": {"notes": ["Where the gap without exact exchange is narrow or closed, as it is here, HSE06's electronic permittivity can be far off.", "The remaining notes are on the crystal's structure and ground state.", "Against the structure on which the magnetic orders were first compared, the lowest one's relaxation strains the crystal by up to 1.0% and shifts atoms by up to 0.07 Å.", "Without a U, the gap in r²SCAN of a compound with moments on an open d shell can be several times too narrow."]}, "run_times": {"this_property": ["HSE06 single point (24 atoms, 30 k-points, spin-polarised): 2.5 min on 16 vCPUs (AMD EPYC).", "HSE06 DFPT permittivity and Born charges with their ground state (24 atoms, 30 k-points, spin-polarised): 57 min on 32 vCPUs (AMD EPYC).", "Together these used 31 vCPU-hours."]}}